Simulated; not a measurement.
{"formula": "CrMnGaC", "space_group": "R3m", "property": "plasma frequency and Fermi velocity", "method": {"name": "r²SCAN", "program": "The DFT code and BoltzTraP2 26.3.1", "known_error": "In our tests on 28 metals, its plasma frequencies missed the measured ones by 13% in the median and were mostly too high, most of all in the magnets Fe and FeSn, at 1.7 and 2.6 times the measured."}, "notes": ["BoltzTraP2 interpolated the bands from 612 irreducible k-points. The sums over the Fermi surface are at 300 K, without spin–orbit coupling. The plasma frequency is Drude's, unscreened. All electrons are taken to have one mean free path λ, which isn't calculated. Correlations that make electrons heavier are left out.", "These are the figures of the magnetic order that is given, and can change much with that order.", "The remaining notes are on the crystal's structure and ground state.", "r²SCAN puts the magnetic metals Cr, Fe and Co too low in energy beside many of their compounds, so one that has been made can seem unstable, most of all where that element is among its competing phases.", "r²SCAN can give a metal moments that are too large, or that the real one lacks, and can choose the wrong order."], "caution": "Some of these results are doubtful; see the notes after them.", "values": {"plasma_frequency_eV": 1.36, "rms_fermi_velocity_1e5_m_per_s": 1.64, "resistivity_times_mean_free_path_1e-16_ohm_m2": 50.0, "lowest_plasma_frequency_eV": 0.4, "highest_plasma_frequency_eV": 1.64, "resistivity_times_mean_free_path_along_best_axis_1e-16_ohm_m2": 34.5, "resistivity_times_mean_free_path_along_worst_axis_1e-16_ohm_m2": 508}, "structure": {"cell": {"a": 2.91, "c": 18.644}, "sites": [["Cr", "3a", 0, 0, 0], ["Mn", "3a", 0, 0, 0.2204], ["Ga", "3a", 0, 0, 0.7762], ["C", "3a", 0, 0, 0.6131]], "relaxed_in": "r²SCAN", "starting_structure": "a calculated one from the Alexandria database"}, "ground_state": {"method": "r²SCAN", "program": "dft", "energy_above_hull_meV_per_atom": 38, "magnetic_order": "antiferromagnetic", "kind_of_order_is_decided_in_this_method": false}, "notes_on_the_results": {"notes": ["The plasma frequency is 1.64 eV in the ab plane and 0.40 along c, with a root mean square of 1.36. On their own k-mesh, these sums have 0.30 states per eV and atom at the Fermi level.", "The resistivity times λ is 34.5 × 10⁻¹⁶ Ω m² in the ab plane and 508 along c, with a harmonic mean of 50.0.", "In this method it has few carriers, whose number rests on a slight overlap of the bands, so these figures are only rough.", "The remaining notes are on the crystal's structure and ground state.", "The magnetic order is undecided, since the lowest states are too close to rank with confidence."]}, "run_times": {"this_property": ["r²SCAN single point with band energies, 5 runs (8 atoms, 2,888 k-points, spin-polarised): from 29 s (bands at 111 k-points) to 68 s (bands at 266 k-points) on 16 vCPUs, summing to 3.8 min.", "BoltzTraP2, band interpolation and Boltzmann transport, 3 runs (8 atoms, 6 bands): from 4 s (111 irreducible k-points) to 5 s (612 irreducible k-points) on 4 vCPUs (Intel Xeon), summing to 13 s.", "Together these used 61 vCPU-minutes."]}}